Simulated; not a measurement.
{"formula": "CaMnGe2O6", "space_group": "C2/c", "property": "lattice thermal conductivity", "of": {"temperature_K": 300}, "method": {"name": "the phonons' Boltzmann equation with three-phonon, four-phonon and isotope scattering but none by spins, and wave-like tunnelling between branches, on forces from r²SCAN+U", "program": "The DFT code, phono3py 4.13 and FourPhonon 1.3, with our own scripts for the force constants", "known_error": "In our test of r²SCAN near 300 K on 44 crystals that are bonded in three dimensions, it lay typically 13% above single crystals' measured values and 50% above polycrystals', and one in ten was off by a factor of 2. None of those was a metal or a magnet, or held hydrogen."}, "notes": ["The crystal is taken as perfectly ordered, and any mixing of its elements on one kind of site, as in a solid solution, would usually lower the conductivity, and greatly if their masses differ widely.", "The conductivity is a mean over directions, for the perfect lattice as it is at 0 K, whether or not that survives to this temperature.", "The force constants were fitted to the forces in 70 randomly displaced supercells, with Born charges found by perturbation theory with PBEsol+U, on the crystal as relaxed in that, with a U of 3.9 eV on Mn.", "The forces are those of the antiferromagnetic state that was calculated, at 0 K. Heat that the spins carry is left out, and so is their scattering of phonons. That scattering would lower the lattice's part, above all where the spins are disordered. In our test at 300 K, MnF₂, MnO and MnTe, and NiO and Fe₂O₃ with a U, came out at 0.7 to 1.4 times their measured conductivities, but Cr₂O₃ at 3.4 times.", "The strongest bonds set the cubic forces' share, which says little of a loosely held atom.", "The carriers' medians are weighted by the heat that each mode carries, and that of the free path needn't be the product of the other two. These medians follow whichever modes still carry the heat, so more scattering can raise them.", "Branches are counted from the lowest at each wavevector.", "The phonons' mesh has 350 wavevectors, and a listed mode's share of the heat is that of all its equivalent wavevectors together. The modes nearest Γ also stand for the longer waves that the mesh misses, so their shares, and those of the lowest frequencies, depend on the mesh.", "Tunnelling between branches is in the conductivity, and is left out of the shares of the heat and of the medians.", "An element's sites are numbered in the order in which the structure lists them.", "The heat capacity and the diffusivity too are the vibrations' alone.", "Wavevectors q are in the reciprocal axes of the conventional cell.", "The remaining notes are on the crystal's structure and ground state.", "In our tests on oxides of divalent Mn or Ni, the gap in r²SCAN with a U was mostly too narrow, by up to 1.8 eV.", "r²SCAN+U can choose the wrong magnetic order, or give one to a crystal that really has none."], "values": {"conductivity_W_per_m_K": 4.6, "conductivity_by_axis_W_per_m_K": {"a": 4.4, "b": 3.3, "c": 6.0}, "principal_conductivities_W_per_m_K": [3.3, 4.4, 6.2], "isotopically_pure_conductivity_W_per_m_K": 4.7, "conductivity_in_100_nm_grains_W_per_m_K": 3.5, "conductivity_by_axis_within_one_100_nm_grain_W_per_m_K": {"a": 3.2, "b": 2.6, "c": 4.8}, "frequency_below_which_heat_is_carried_in_100_nm_grains_cm-1": {"50%": 86, "90%": 245}, "percent_of_heat_by_the_lowest_three_branches_in_100_nm_grains": 57, "lattice_thermal_diffusivity_mm2_per_s": 1.8, "isochoric_heat_capacity_MJ_per_m3_K": 2.52, "heat_carriers": {"median_free_path_nm": 20, "median_speed_km_per_s": 3.0, "median_lifetime_ps": 6.6, "percent_of_heat_capacity_that_carries_half_the_heat": 0.98}, "frequency_below_which_heat_is_carried_cm-1": {"50%": 68, "90%": 216}, "percent_of_heat_by_frequency_cm-1": {"0 to 50": 33, "50 to 100": 35, "100 to 150": 13, "150 to 200": 7, "200 to 250": 5, "250 to 300": 2, "over 300": 5}, "percent_of_heat_by_branch": {"1": 21, "2": 25, "3": 21, "4": 4, "5": 3, "6": 2, "7 to 60": 24}, "modes_that_carry_the_most_heat": [{"branch": 3, "at": "q = (1/5, 0, 0)", "equivalent_wavevectors": 2, "frequency_cm-1": 45, "speed_km_per_s": 6.6, "lifetime_ps": 37, "percent_of_heat": 5.6}, {"branch": 3, "at": "q = (0, 0, 1/7)", "equivalent_wavevectors": 2, "frequency_cm-1": 60, "speed_km_per_s": 6.4, "lifetime_ps": 14, "percent_of_heat": 3.0}, {"branch": 2, "at": "q = (0, 0, 1/7)", "equivalent_wavevectors": 2, "frequency_cm-1": 31, "speed_km_per_s": 3.3, "lifetime_ps": 45, "percent_of_heat": 2.5}, {"branch": 3, "at": "q = (0, 1/5, 1/7)", "equivalent_wavevectors": 4, "frequency_cm-1": 71, "speed_km_per_s": 5.6, "lifetime_ps": 9.1, "percent_of_heat": 2.2}, {"branch": 1, "at": "q = (1/5, 1/5, 0)", "equivalent_wavevectors": 4, "frequency_cm-1": 29, "speed_km_per_s": 2.9, "lifetime_ps": 36, "percent_of_heat": 2.1}, {"branch": 2, "at": "q = (1/5, 0, −1/7)", "equivalent_wavevectors": 2, "frequency_cm-1": 36, "speed_km_per_s": 3.6, "lifetime_ps": 30, "percent_of_heat": 1.8}, {"branch": 3, "at": "q = (0, 1/5, 0)", "equivalent_wavevectors": 2, "frequency_cm-1": 37, "speed_km_per_s": 4.9, "lifetime_ps": 19, "percent_of_heat": 1.8}, {"branch": 2, "at": "q = (0, 1/5, 0)", "equivalent_wavevectors": 2, "frequency_cm-1": 26, "speed_km_per_s": 3.5, "lifetime_ps": 31, "percent_of_heat": 1.6}], "heat_capacity_weighted_anharmonic_linewidth_percent_of_frequency": 2.0, "cubic_forces_at_classical_thermal_displacements_percent_of_harmonic": 16, "four_phonon_percent_of_heat_carrying_phonons_scattering": 9, "tunnelling_percent_of_conductivity": 12}, "structure": {"cell": {"a": 10.294, "b": 9.108, "c": 5.464, "beta": 104.14}, "sites": [["Ca", "4e", 0, 0.1938, 0.25], ["Mn", "4e", 0, 0.5909, 0.25], ["Ge", "8f", 0.2139, 0.0981, 0.7667], ["O", "8f", 0.1134, 0.4033, 0.1426], ["O", "8f", 0.1338, 0.2569, 0.6476], ["O", "8f", 0.1432, 0.0325, 0.0172]], "relaxed_in": "r²SCAN+U (U = 1.7 eV on Mn)", "starting_structure": "a calculated one from the Materials Project"}, "ground_state": {"method": "r²SCAN+U", "program": "dft", "energy_above_hull_meV_per_atom": 0, "magnetic_order": "antiferromagnetic"}, "notes_on_the_results": {"notes": ["The direction of the lowest principal value lies along b.", "The conductivity would be 9% higher without four-phonon scattering, and unchanged in the relaxation-time approximation.", "Our own correction for the longest sound waves, which phono3py's mesh samples poorly, gives 13% of the conductivity.", "The grains' walls are taken to scatter every phonon. The conductivity in grains includes 0.55 W/(m K) of tunnelling, which was calculated again with the walls' scattering added to the modes' widths. The values by axis within one grain include tunnelling.", "Tunnelling isn't calculated again for the mean values without four-phonon scattering and with one isotope of each element, but is held at 0.55 W/(m K).", "By the fitted force constants, the lowest optical mode at Γ is 82 cm⁻¹, moving the atoms mostly along c, with 59% of its kinetic energy on Ge and 39% on O (35% on O3); and the lowest mode of the waves that double the cell, at q = (1/2, 1/2, 0), is 58 cm⁻¹, with 53% of its kinetic energy on Ge, 25% on O (14% on O3) and 13% on Mn. A mode can be low because its atoms are heavy, so these shares needn't show which atom is held most loosely.", "A separate calculation of its harmonic spectrum, by frozen waves, found no imaginary mode at its own wavevectors."]}, "run_times": {"this_property": ["Drawing of randomly displaced supercells: 3 s on 4 vCPUs (AMD EPYC).", "r²SCAN+U single point, 74 runs (spin-polarised): from 12 s (60 atoms, 2×2×2 k-mesh) to 61 s (100 atoms, 6 k-points) on 16 vCPUs (AMD EPYC), summing to 43 min.", "PBEsol+U single point, 2 runs (20 atoms, spin-polarised): 15 s (40 k-points) and 1.8 min (144 k-points) on 4 vCPUs (Intel Xeon).", "PBEsol+U relaxation (20 atoms, 40 k-points, spin-polarised, 6 steps): 26 s on 4 vCPUs (Intel Xeon 6975P-C).", "PBEsol+U single point with band energies (20 atoms, 144 k-points, bands at 87 k-points, spin-polarised): 41 s on 16 vCPUs (AMD EPYC).", "PBEsol+U single point with band energies (20 atoms, 144 k-points, bands at 15 k-points, spin-polarised): 68 s on 4 vCPUs (Intel Xeon 6975P-C).", "PBEsol+U DFPT permittivity and Born charges with their ground state (20 atoms, 60 k-points, further k-points of its own for the field's response, spin-polarised): 66 s on 16 vCPUs (AMD EPYC).", "phono3py and FourPhonon, phonon Boltzmann transport with three-phonon scattering and randomly sampled four-phonon processes, after a fit of force constants to given forces (20 atoms, 350 three-phonon q-points): 6.3 min on 16 vCPUs (AMD EPYC).", "Together these used 14 vCPU-hours."]}}